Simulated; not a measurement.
{"material": "amorphous Mg₀.₇Al₀.₃O₁.₁₅ on GaN", "family": "amorphous insulators on GaN and silicon carbide", "design": {"channel": "GaN", "host": "Mg", "guest": "Al", "share": 0.3, "nitrogen": 0}, "what": "one cell of amorphous Mg₀.₇Al₀.₃O₁.₁₅", "formula": "Al18Mg42O69", "method": "Quenched from the melt with the learned potential PET-MAD, which also gave the vibrations, and relaxed with its cell in r²SCAN (our DFT code). The gap with vibrations is from one snapshot, so its difference from the gap at rest is noisy. A gap is at Γ. It passes over one filled level for every 20 anions, and up to as many empty ones that are spread over fewer than ten atoms. The optical permittivity is from r²SCAN in VASP.", "check_against_measurements": {"summary": "Barriers for holes were compared with 18 photoemission values from three groups, mostly of simple oxides on GaN. A change of insulator within one group's values was 0.63 eV off, against 1.03 eV for predicting no change, but among the metal oxides alone it was hardly better than predicting no change. Barriers for electrons failed the same check (1.6 eV off, no better than no change), and oxynitrides, the interface's own dipole and the other properties are unchecked.", "properties": {"barrier for holes": {"bar": "missed, with an error in a change of 0.63 eV, where 0.5 was allowed and predicting no change gives 1.03", "least_change_taken_as_resolved": "0.65 eV"}}, "failed": {"barrier for electrons": "an error in a change of 1.63 eV, against a bar of 0.50 and 1.60 for predicting no change"}}, "known_limit": "Against 12 measured cases on GaN and SiC, ten of this method's conduction edges were within about 0.8 eV, as often high as low. MgO's was about 3 eV too low, and that of an oxide of Al and Ti 1.5 eV too high. So a change in the barrier for electrons between insulators was no better than predicting none.", "caveats": ["By our own rule, a cell is partly crystallised if its cations' strongest Bragg peak is over half a perfect crystal's. Glassy ones have 0.15 to 0.4 of it, and some lie between.", "The hybrid's gaps of these glasses can miss those of real films by about 2 eV either way. Silica's is 9.9 eV against a measured 8.9 (Afanas'ev and Stesmans, 2000), and MgO's barriers on GaN are 2.3 eV for holes and 0.1 for electrons, against a measured 1.2 and 2.8 (Supardan and colleagues, 2019)."], "quench_ps": 13.8, "partly_crystallised": false, "density_g_cm3": 2.968, "optical_permittivity_zz": 2.8, "gap_ev": {"r2scan": 3.37, "hse06": 4.359, "dielectric_dependent_pbe0": 6.098, "dielectric_dependent_pbe0_with_vibrations": 5.795}, "cations": {"Al": {"anions_around": 4.056, "median_bond_angstrom": 1.763}, "Mg": {"anions_around": 4.976, "median_bond_angstrom": 2.058}}, "largest_force_left_ev_angstrom": 0.04, "structure_from_learned_potential": {"lattice_angstrom": [[11.357, 0.0, 0.0], [0.0, 11.357, 0.0], [0.0, 0.0, 11.357]], "sites_fractional": [["O", 0.1109, 0.0991, 0.7676], ["Mg", 0.0589, 0.3818, 0.8442], ["O", 0.0187, 0.5378, 0.5599], ["Mg", 0.021, 0.119, 0.9652], ["O", 0.1647, 0.9419, 0.5143], ["O", 0.9307, 0.971, 0.9451], ["O", 0.8591, 0.1746, 0.6313], ["O", 0.8681, 0.4004, 0.2134], ["Al", 0.7159, 0.7244, 0.3765], ["Mg", 0.1088, 0.922, 0.671], ["O", 0.2539, 0.6932, 0.2136], ["O", 0.9375, 0.2406, 0.8619], ["O", 0.6789, 0.418, 0.3551], ["O", 0.6768, 0.8491, 0.0535], ["Mg", 0.6898, 0.6464, 0.6091], ["O", 0.2402, 0.8909, 0.7921], ["Mg", 0.4254, 0.3894, 0.208], ["O", 0.4694, 0.4375, 0.8452], ["Al", 0.8984, 0.8714, 0.8299], ["Mg", 0.5251, 0.1041, 0.8497], ["Al", 0.9286, 0.3156, 0.1006], ["Mg", 0.3147, 0.8654, 0.2517], ["Mg", 0.3161, 0.3299, 0.5143], ["Mg", 0.4074, 0.7457, 0.5449], ["Mg", 0.9475, 0.6347, 0.424], ["Al", 0.0999, 0.7195, 0.2451], ["O", 0.6019, 0.6635, 0.8948], ["Al", 0.1809, 0.4096, 0.062], ["Mg", 0.7851, 0.6452, 0.8859], ["Al", 0.2214, 0.0246, 0.8608], ["O", 0.33, 0.6472, 0.7717], ["O", 0.8764, 0.9924, 0.4286], ["O", 0.9604, 0.7282, 0.8577], ["O", 0.6797, 0.0464, 0.1721], ["Al", 0.0491, 0.3915, 0.5317], ["O", 0.34, 0.1218, 0.842], ["O", 0.4461, 0.9251, 0.5773], ["O", 0.0641, 0.3078, 0.6692], ["O", 0.1096, 0.1279, 0.3537], ["Al", 0.6276, 0.8182, 0.9086], ["Mg", 0.1214, 0.2943, 0.3003], ["O", 0.2597, 0.5347, 0.0153], ["O", 0.1032, 0.7393, 0.6534], ["O", 0.687, 0.9486, 0.6238], ["Mg", 0.5338, 0.6245, 0.0459], ["Mg", 0.9394, 0.5525, 0.1768], ["Mg", 0.1572, 0.7728, 0.4963], ["Mg", 0.1673, 0.7295, 0.8086], ["O", 0.5948, 0.6443, 0.4395], ["Mg", 0.0433, 0.6232, 0.968], ["O", 0.3094, 0.1493, 0.1435], ["O", 0.5226, 0.9087, 0.8312], ["O", 0.5814, 0.6627, 0.2042], ["O", 0.339, 0.0312, 0.3573], ["Mg", 0.4953, 0.9308, 0.4065], ["O", 0.4836, 0.3169, 0.5003], ["Mg", 0.2371, 0.5345, 0.347], ["O", 0.0375, 0.7745, 0.3776], ["O", 0.3046, 0.3905, 0.6793], ["Mg", 0.8012, 0.9946, 0.0594], ["Mg", 0.2063, 0.5719, 0.6398], ["O", 0.7021, 0.3568, 0.8677], ["Mg", 0.5031, 0.5943, 0.7643], ["Al", 0.5639, 0.3742, 0.9469], ["Mg", 0.3782, 0.8024, 0.8561], ["O", 0.8101, 0.5751, 0.7273], ["O", 0.8164, 0.6442, 0.2874], ["Mg", 0.0548, 0.8753, 0.0561], ["O", 0.5951, 0.4875, 0.6388], ["Al", 0.8156, 0.3471, 0.3481], ["O", 0.8014, 0.2345, 0.0554], ["O", 0.5447, 0.7299, 0.6606], ["O", 0.2407, 0.3833, 0.2011], ["O", 0.4621, 0.9547, 0.1937], ["O", 0.6599, 0.8622, 0.3225], ["O", 0.9455, 0.3291, 0.4344], ["O", 0.8029, 0.5974, 0.0546], ["O", 0.0056, 0.7047, 0.1203], ["Mg", 0.9739, 0.6288, 0.7032], ["O", 0.2112, 0.3249, 0.9304], ["O", 0.9409, 0.932, 0.6966], ["O", 0.5597, 0.4482, 0.0853], ["Mg", 0.7108, 0.103, 0.6852], ["Al", 0.6067, 0.908, 0.1791], ["Mg", 0.7275, 0.0328, 0.3467], ["O", 0.8062, 0.7297, 0.5066], ["Al", 0.2198, 0.0674, 0.4507], ["O", 0.2724, 0.6422, 0.4982], ["O", 0.5199, 0.2278, 0.9834], ["O", 0.2864, 0.1633, 0.5578], ["O", 0.4203, 0.5125, 0.333], ["Mg", 0.2965, 0.479, 0.8461], ["Mg", 0.554, 0.4727, 0.4632], ["Al", 0.485, 0.6543, 0.3224], ["O", 0.1771, 0.3857, 0.4409], ["Mg", 0.8313, 0.7535, 0.1387], ["O", 0.0678, 0.5673, 0.2962], ["Al", 0.5603, 0.8836, 0.6731], ["Al", 0.4173, 0.102, 0.24], ["Al", 0.9834, 0.1798, 0.7189], ["O", 0.0221, 0.4381, 0.0358], ["O", 0.7112, 0.1003, 0.8638], ["O", 0.4155, 0.7835, 0.37], ["Mg", 0.6325, 0.201, 0.1234], ["Al", 0.7817, 0.2284, 0.9028], ["Mg", 0.8382, 0.8949, 0.5636], ["O", 0.1072, 0.5427, 0.8075], ["Mg", 0.3386, 0.21, 0.9896], ["O", 0.1572, 0.0256, 0.9994], ["O", 0.1694, 0.7526, 0.9767], ["Mg", 0.907, 0.1556, 0.4604], ["Mg", 0.7328, 0.4296, 0.7189], ["O", 0.5499, 0.1801, 0.6946], ["Al", 0.2769, 0.6818, 0.0594], ["Mg", 0.9954, 0.9334, 0.3197], ["O", 0.5059, 0.2344, 0.2394], ["O", 0.4104, 0.7412, 0.0161], ["Mg", 0.4615, 0.1109, 0.5586], ["Mg", 0.2398, 0.2252, 0.7182], ["O", 0.7555, 0.8186, 0.8296], ["O", 0.7694, 0.2026, 0.3566], ["Mg", 0.6992, 0.5253, 0.1939], ["Mg", 0.5969, 0.2455, 0.3871], ["Mg", 0.1592, 0.0771, 0.1735], ["O", 0.9011, 0.9112, 0.1721], ["O", 0.0408, 0.214, 0.125], ["O", 0.1447, 0.9008, 0.2132], ["Mg", 0.4871, 0.3483, 0.6816], ["O", 0.5698, 0.0812, 0.4214]]}, "structure_after_r2scan": {"lattice_angstrom": [[11.161, 0.126, -0.009], [0.126, 11.391, -0.008], [-0.009, -0.008, 11.488]], "sites_fractional": [["O", 0.1138, 0.1012, 0.7544], ["Mg", 0.056, 0.3843, 0.8439], ["O", 0.9957, 0.5402, 0.555], ["Mg", 0.0353, 0.1268, 0.961], ["O", 0.1641, 0.9415, 0.5072], ["O", 0.9611, 0.9745, 0.9424], ["O", 0.8697, 0.1623, 0.621], ["O", 0.8577, 0.3973, 0.2128], ["Al", 0.6944, 0.7154, 0.3639], ["Mg", 0.1102, 0.9197, 0.663], ["O", 0.2504, 0.6917, 0.2141], ["O", 0.9379, 0.2428, 0.856], ["O", 0.6818, 0.4166, 0.368], ["O", 0.6463, 0.8213, 0.0677], ["Mg", 0.6851, 0.6504, 0.6068], ["O", 0.2394, 0.8918, 0.789], ["Mg", 0.4198, 0.3807, 0.2046], ["O", 0.4691, 0.4397, 0.8485], ["Al", 0.9124, 0.8739, 0.8343], ["Mg", 0.5302, 0.111, 0.8468], ["Al", 0.9215, 0.315, 0.0996], ["Mg", 0.305, 0.8759, 0.2484], ["Mg", 0.3186, 0.33, 0.5177], ["Mg", 0.422, 0.7435, 0.5373], ["Mg", 0.9352, 0.6357, 0.4205], ["Al", 0.0948, 0.6891, 0.2441], ["O", 0.6113, 0.6687, 0.8884], ["Al", 0.1716, 0.4031, 0.066], ["Mg", 0.794, 0.6551, 0.8923], ["Al", 0.2306, 0.0317, 0.8438], ["O", 0.3281, 0.6454, 0.7814], ["O", 0.8788, 0.9832, 0.4203], ["O", 0.972, 0.7279, 0.8588], ["O", 0.6835, 0.0394, 0.1563], ["Al", 0.044, 0.3981, 0.534], ["O", 0.348, 0.1298, 0.8242], ["O", 0.4475, 0.9271, 0.5735], ["O", 0.0619, 0.317, 0.67], ["O", 0.1027, 0.1414, 0.3641], ["Al", 0.6229, 0.8204, 0.9153], ["Mg", 0.1095, 0.3093, 0.3131], ["O", 0.2348, 0.5362, 0.0174], ["O", 0.1131, 0.7337, 0.6468], ["O", 0.6896, 0.9384, 0.6407], ["Mg", 0.5733, 0.6389, 0.0563], ["Mg", 0.9275, 0.5469, 0.1691], ["Mg", 0.1651, 0.7697, 0.4893], ["Mg", 0.1636, 0.7336, 0.8072], ["O", 0.5723, 0.6483, 0.4493], ["Mg", 0.0631, 0.6179, 0.9675], ["O", 0.3098, 0.1759, 0.1539], ["O", 0.5177, 0.909, 0.836], ["O", 0.5869, 0.6513, 0.229], ["O", 0.3366, 0.0393, 0.356], ["Mg", 0.4914, 0.9341, 0.4048], ["O", 0.4877, 0.3158, 0.5049], ["Mg", 0.2365, 0.5227, 0.35], ["O", 0.0444, 0.7653, 0.3673], ["O", 0.3078, 0.3938, 0.6799], ["Mg", 0.8027, 0.9822, 0.0337], ["Mg", 0.2259, 0.5748, 0.6451], ["O", 0.6997, 0.3572, 0.8678], ["Mg", 0.503, 0.5967, 0.7715], ["Al", 0.5605, 0.3743, 0.9522], ["Mg", 0.37, 0.798, 0.8719], ["O", 0.8092, 0.5902, 0.7326], ["O", 0.8138, 0.6405, 0.2857], ["Mg", 0.0548, 0.8684, 0.0609], ["O", 0.5955, 0.4907, 0.6419], ["Al", 0.8183, 0.3422, 0.3501], ["O", 0.7973, 0.2372, 0.0519], ["O", 0.5409, 0.7323, 0.6681], ["O", 0.2297, 0.3906, 0.2068], ["O", 0.4531, 0.9657, 0.1878], ["O", 0.6515, 0.8634, 0.3184], ["O", 0.9512, 0.3283, 0.431], ["O", 0.7835, 0.5972, 0.058], ["O", 0.0073, 0.6925, 0.1166], ["Mg", 0.9772, 0.6311, 0.6996], ["O", 0.2071, 0.3253, 0.9322], ["O", 0.9394, 0.9136, 0.6929], ["O", 0.5603, 0.4462, 0.0899], ["Mg", 0.7216, 0.0958, 0.6865], ["Al", 0.5989, 0.9132, 0.178], ["Mg", 0.7304, 0.0301, 0.3378], ["O", 0.7914, 0.7288, 0.4949], ["Al", 0.2172, 0.0715, 0.4517], ["O", 0.2854, 0.6361, 0.4971], ["O", 0.5181, 0.227, 0.9836], ["O", 0.2871, 0.1651, 0.5567], ["O", 0.4163, 0.504, 0.3299], ["Mg", 0.2933, 0.4781, 0.8516], ["Mg", 0.5496, 0.4727, 0.4683], ["Al", 0.466, 0.6504, 0.3249], ["O", 0.1776, 0.3921, 0.4505], ["Mg", 0.8182, 0.7485, 0.1404], ["O", 0.059, 0.5484, 0.2954], ["Al", 0.5529, 0.8848, 0.6787], ["Al", 0.4163, 0.111, 0.2427], ["Al", 0.9863, 0.1879, 0.7134], ["O", 0.0103, 0.4351, 0.0336], ["O", 0.7205, 0.0977, 0.8654], ["O", 0.4051, 0.7899, 0.3639], ["Mg", 0.6338, 0.1977, 0.1207], ["Al", 0.7824, 0.2295, 0.9016], ["Mg", 0.8342, 0.8893, 0.5562], ["O", 0.1082, 0.5406, 0.8047], ["Mg", 0.3248, 0.1929, 0.9874], ["O", 0.1925, 0.0608, 0.9873], ["O", 0.1824, 0.7603, 0.9767], ["Mg", 0.9247, 0.1451, 0.4493], ["Mg", 0.7324, 0.4459, 0.7322], ["O", 0.5607, 0.1795, 0.6926], ["Al", 0.2814, 0.6758, 0.0631], ["Mg", 0.9916, 0.9211, 0.3046], ["O", 0.5146, 0.2341, 0.2433], ["O", 0.4196, 0.7237, 0.0231], ["Mg", 0.4675, 0.1133, 0.5598], ["Mg", 0.2426, 0.2308, 0.7132], ["O", 0.7716, 0.8443, 0.8883], ["O", 0.777, 0.1975, 0.3503], ["Mg", 0.6937, 0.5075, 0.2067], ["Mg", 0.6022, 0.244, 0.3913], ["Mg", 0.161, 0.0949, 0.1743], ["O", 0.8947, 0.8989, 0.1577], ["O", 0.0399, 0.2167, 0.1199], ["O", 0.1414, 0.9267, 0.2026], ["Mg", 0.4932, 0.3488, 0.6856], ["O", 0.5747, 0.0795, 0.4214]]}, "run_times": ["r²SCAN and HSE06 on the channel's crystal in our DFT code (4 atoms): 11 s on 16 vCPUs (Intel Xeon).", "melt, quench and vibrations of the glass with PET-MAD, 6 runs (129 atoms): 3,215 to 3,412 s each on 4 vCPUs (AMD EPYC).", "r²SCAN relaxation of the glass in our DFT code, 6 runs (129 atoms): 93 to 545 s each on 16 vCPUs (AMD EPYC, Intel Xeon).", "levels of the glass in our DFT code, once with HSE06 and twice with dielectric-dependent PBE0, 6 runs (129 atoms): 276 to 616 s each on 16 vCPUs (AMD EPYC, Intel Xeon).", "melt and quench of the insulator on the channel with PET-MAD, 10 runs (306 atoms): 802 to 1,807 s each on 16 vCPUs (AMD EPYC, Intel Xeon).", "r²SCAN relaxation of the stack in our DFT code, 10 runs (396 atoms): 288 to 1,041 s each on 16 vCPUs (AMD EPYC, Intel Xeon)."]}